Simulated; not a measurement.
{"formula": "CaLa2S4", "space_group": "I-42d", "property": "elastic stiffness", "method": {"name": "r²SCAN, from the stresses under strains of about 1% with the atoms relaxed, at 0 K", "program": "dft", "known_error": "In our tests of r²SCAN on semiconductors and insulators without moments, the bulk modulus was typically 6% from the measured one (167 crystals), and the shear modulus 4%, mostly too high (57)."}, "notes": ["The constants are the independent ones, in Voigt's notation, with x along a and y in the plane of a and b.", "The first three moduli are a polycrystal's, as Hill's means of Reuss's and Voigt's bounds, and they give the sound speeds and the Debye temperature. The hydrostatic bulk modulus is a single crystal's, in the limit of zero pressure. The minimum conductivity is Cahill's estimate of what vibrations alone would carry in the same solid fully disordered, at high temperature, and isn't the crystal's.", "An elastically stable crystal can still have unstable vibrations.", "The remaining notes are on the crystal's structure and ground state.", "The gap in r²SCAN is typically 20 to 30% too narrow, by our tests."], "values": {"bulk_modulus_GPa": 67.0, "shear_modulus_GPa": 35.5, "young_modulus_GPa": 90.4, "poisson_ratio": 0.28, "elastically_stable": true, "elastic_constants_GPa": {"C11": 133, "C12": 31.2, "C13": 38.5, "C33": 122, "C44": 30.3, "C66": 28.3}, "density_g_per_cm3": 4.49, "hydrostatic_bulk_modulus_GPa": 67.0, "bulk_modulus_bounds_GPa": [67.0, 67.0], "shear_modulus_bounds_GPa": [34.6, 36.4], "universal_anisotropy_index": 0.26, "bulk_over_shear_modulus": 1.89, "young_moduli_along_x_y_z_GPa": [117, 117, 104], "linear_compressibilities_along_x_y_z_per_TPa": [4.91, 4.91, 5.1], "longitudinal_sound_speed_km_per_s": 5.05, "transverse_sound_speed_km_per_s": 2.81, "mean_sound_speed_km_per_s": 3.13, "debye_temperature_K": 325, "minimum_lattice_thermal_conductivity_W_per_m_K": 0.72}, "measured": ["Measured on CaLa2S4 (I-43d): Poisson's ratio 0.25.", "Measured on CaLa2S4 (phase not stated): Poisson's ratio 0.26 (described as glass-ceramic).", "Measured on CaLa2S4 (I-43d): Young's modulus 95 GPa.", "Measured on CaLa2S4 (cubic Th3P4 type, I-43d): Young's modulus 96 GPa (ceramic).", "Measured on CaLa2S4 (phase not stated): Young's modulus 96 GPa (described as glass-ceramic).", "Measured on CaLa2S4 (Th3P4 type, I-43d): density 4.48 g/cm³ (direct density measurement).", "Measured on CaLa2S4 (Th3P4 type, I-43d): density 4.52 g/cm³ (X-ray)."], "structure": {"cell": {"a": 8.686, "c": 8.749}, "sites": [["Ca", "4a", 0, 0, 0], ["La", "8d", 0.3689, 0.25, 0.125], ["S", "16e", 0.0721, 0.181, 0.3041]], "relaxed_in": "r²SCAN", "starting_structure": "a calculated one from the Materials Project"}, "ground_state": {"method": "r²SCAN", "program": "dft", "energy_above_hull_meV_per_atom": 14, "magnetic_order": "none"}, "run_times": {"this_property": ["r²SCAN relaxation in a fixed cell for the elastic constants, 5 runs (14 atoms, 4×4×4 k-mesh): from 15 s (1 step) to 85 s (4 steps) on 4 vCPUs, summing to 4.9 min."]}}